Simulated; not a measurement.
{"formula": "Cs2TlZn3F12", "space_group": "R-3m", "property": "relaxed structure and formation energy", "method": {"name": "r²SCAN", "program": "dft", "known_error": "On oxides and halides in our tests, it missed measured formation enthalpies by 0.07 eV per atom and volumes by 1% on average. Its competing phases and elements may have used any of our builds. Put on one zero, their energies agreed within 0.13 meV per atom in nine of ten, but about one magnetic run in fifty ended in another state."}, "notes": ["A learned potential took the relaxation's first steps, and DFT finished it. No distortion of lower symmetry was looked for, except any that an order of spins or orbitals brings, so the crystal may be unstable against one.", "The values with spin–orbit coupling rest on a further run, with no atom moved. All the others leave it out.", "The hull is built from a list of measured and predicted phases of these elements, in the same method. Most of those were relaxed by a learned potential and then loosely by DFT, which in a few left the potential's cell as it was.", "Without spin–orbit coupling, which lowers free atoms of Tl, Pb, Bi and Po, the cohesive energy is too high.", "The states at the Fermi level are averaged over about 0.1 eV.", "A label such as F1 counts that element's sites, in the structure's order.", "The formation energy is relative to bcc Cs, hcp Tl, hcp Zn and F₂ molecules.", "Our list of phases has no other structure of this formula, so none was compared."], "caution": "Some of these results are doubtful; see the notes after them.", "structure": {"cell": {"a": 7.347, "c": 18.867}, "sites": [["Cs", "6c", 0, 0, 0.3868], ["Tl", "3a", 0, 0, 0], ["Zn", "9d", 0.5, 0, 0.5], ["F", "18h", 0.1285, 0.8715, 0.1761], ["F", "18h", 0.147, 0.853, 0.9413]], "relaxed_in": "r²SCAN", "before_relaxation": {"source": "a guess, made by putting other elements into another crystal's structure, and relaxing or resizing it with learned potentials", "space_group": "R-3m", "cell": {"a": 7.369, "c": 18.743}, "sites": [["Cs", "6c", 0, 0, 0.3878], ["Tl", "3a", 0, 0, 0], ["Zn", "9d", 0.5, 0, 0.5], ["F", "18h", 0.1294, 0.8706, 0.1753], ["F", "18h", 0.1475, 0.8525, 0.9412]]}}, "values": {"formation_energy_eV_per_atom": -2.484, "energy_above_hull_meV_per_atom": 0, "cohesive_energy_eV_per_atom": 3.51, "band_gap_eV": 0.0, "states_at_fermi_level_per_eV_per_atom": 0.21, "unenhanced_sommerfeld_coefficient_mJ_per_K2_per_mol_of_atoms": 0.49, "density_g_per_cm3": 5.05, "volume_Å3_per_atom": 16.33, "magnetic_order": "none", "formation_energy_with_spin_orbit_eV_per_atom": -2.477, "band_gap_with_spin_orbit_eV": 0.0, "states_at_fermi_level_with_spin_orbit_per_eV_per_atom": 0.21, "dimensions_of_bonding": 3, "is_polar": false, "nearest_neighbours_Å": {"Zn–F": 1.93, "Tl–F": 2.17, "Cs–F": 3.18}, "neighbours": {"Cs": "15 F at 3.18 to 3.68 Å [3 more F at 4.30 Å]", "Tl": "6 F at 2.17 Å [TlF₆ octahedron, angles 84 to 96°]", "Zn": "6 F (4 at 1.93 and 2 at 2.05 Å) [ZnF₆ octahedron, angles 86 to 94°]", "F1": "2 Zn at 1.93 Å (144° apart) and 2 Cs at 3.26 and 3.49 Å", "F2": "1 Zn at 2.05 Å, 1 Tl at 2.17 Å (Zn–F–Tl 128°) and 3 Cs (1 at 3.18 and 2 at 3.68 Å)"}, "shortest_distances_of_other_pairs_Å": {"Zn–Zn": 3.67, "Tl–Zn": 3.79}, "lowest_mixture_of_other_formulas": [{"formula": "CsZn2F6", "space_group": "Fd-3m", "share_of_atoms": 0.5, "formation_energy_eV_per_atom": -2.483, "structure_is_by_analogy": true}, {"formula": "CsTlF4", "space_group": "Pbcm", "share_of_atoms": 0.333, "formation_energy_eV_per_atom": -2.408, "structure_is_from": "the Materials Project"}, {"formula": "ZnF2", "space_group": "P4_2/mnm", "share_of_atoms": 0.167, "formation_energy_eV_per_atom": -2.591, "structure_is_from": "the Materials Project"}], "energy_above_that_mixture_meV_per_atom": -8}, "notes_on_the_results": {"notes": ["Through its 6 F, Tl shares corners with 6 Zn. Through its 6 F, Zn shares corners with 2 Tl and 4 Zn (Zn–F–Zn 144°). That count leaves out Cs.", "The relaxed crystal is itself among the listed phases, one built by analogy with a form of Cs₂MgZn₃F₁₂.", "Weak moments appear on a coarse mesh of k-points, but the finest leaves only a net 0.20 μB in its cell of 18 atoms, which counts as a trace.", "Its Fermi level lies about 0.5 eV below a gap of about 3.2 eV, with 1 hole between them for every 18 atoms.", "By the formula's charges, its anions' p bands have holes, which r²SCAN tends to spread too far. A real crystal would probably trap those, on single anions or between two, and so have a gap."]}, "run_times": {"relaxation_and_ground_state": ["The learned potential PET-MAD, first guess at the structure, which DFT may not use (18 atoms): 15 s on 4 vCPUs (AMD EPYC).", "r²SCAN single point, 4 runs (18 atoms): from 12 s to 20 s (both of those: 4×4×4 k-mesh, spin-polarised, light settings) on 4 vCPUs (Intel Xeon), summing to 60 s.", "r²SCAN single point, 3 runs (18 atoms, 7×7×7 k-mesh): from 13 s to 31 s (spin-polarised) on 16 vCPUs (Intel Xeon), summing to 72 s.", "r²SCAN relaxation (18 atoms, 5×5×5 k-mesh, spin-polarised, 5 steps): 20 s on 16 vCPUs (Intel Xeon).", "r²SCAN single point with band energies (18 atoms, 196 k-points, bands at 101 k-points): 7 s on 16 vCPUs (AMD EPYC).", "r²SCAN single point with density of states (18 atoms, 4×4×4 k-mesh, 8×8×8 k-mesh for the density of states): 5 s on 16 vCPUs (AMD EPYC).", "r²SCAN+SOC single point with density of states (18 atoms, 4×4×4 k-mesh, 8×8×8 k-mesh for the density of states): 33 s on 16 vCPUs (Intel Xeon).", "Together these used 42 vCPU-minutes."]}}